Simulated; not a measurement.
{"formula": "SrCuZn2Ga", "space_group": "Imm2", "property": "relaxed structure and formation energy", "method": {"name": "r²SCAN", "program": "dft", "known_error": "On alloys and other crystals with few anions or none in our tests, it missed measured formation enthalpies by 0.05 eV per atom and volumes by 1.5% on average. Its competing phases and elements may have used any of our builds. Put on one zero, their energies agreed within 0.13 meV per atom in nine of ten, but about one magnetic run in fifty ended in another state."}, "notes": ["A learned potential took the relaxation's first steps, and DFT finished it. No distortion of lower symmetry was looked for, except any that an order of spins or orbitals brings, so the crystal may be unstable against one.", "The hull is built from a list of measured and predicted phases of these elements, in the same method. Most of those were relaxed by a learned potential and then loosely by DFT, which in a few left the potential's cell as it was.", "In our tests the cohesive energies of 22 transition metals missed by 0.4 eV per atom on average, and a compound carries its elements' errors in proportion.", "The states at the Fermi level are averaged over about 0.1 eV.", "A label such as Zn1 counts that element's sites, in the structure's order.", "The formation energy is relative to fcc Sr (ferromagnetic in r²SCAN, unlike the real metal; the moments lower that metal by about 8 meV per Sr atom), fcc Cu, hcp Zn and α-Ga.", "Our list of phases has no other structure of this formula, so none was compared."], "values": {"formation_energy_eV_per_atom": -0.262, "energy_above_hull_meV_per_atom": 67, "cohesive_energy_eV_per_atom": 2.56, "band_gap_eV": 0.0, "states_at_fermi_level_per_eV_per_atom": 0.48, "unenhanced_sommerfeld_coefficient_mJ_per_K2_per_mol_of_atoms": 1.12, "density_g_per_cm3": 6.02, "volume_Å3_per_atom": 19.4, "magnetic_order": "none", "dimensions_of_bonding": 3, "is_polar": true, "nearest_neighbours_Å": {"Cu–Ga": 2.48, "Cu–Zn": 2.5, "Sr–Zn": 3.27}, "neighbours": {"Sr": "8 Zn (4 at 3.27, 2 at 3.36 and 2 at 3.43 Å), 4 Cu at 3.31 Å and 4 Ga (2 at 3.35 and 2 at 3.44 Å)", "Cu": "2 Ga at 2.48 Å, 3 Zn (2 at 2.50 and 1 at 2.54 Å) and 4 Sr at 3.31 Å", "Zn1": "1 Cu at 2.54 Å, 2 Zn at 2.59 Å, 2 Ga at 2.61 Å and 4 Sr at 3.27 Å", "Zn2": "2 Cu at 2.50 Å, 2 Zn at 2.59 Å, 4 Ga at 3.04 Å and 4 Sr (2 at 3.36 and 2 at 3.43 Å) [distorted cuboctahedron]", "Ga": "2 Cu at 2.48 Å, 6 Zn (2 at 2.61 and 4 at 3.04 Å) and 4 Sr (2 at 3.35 and 2 at 3.44 Å) [distorted cuboctahedron]"}, "lowest_mixture_of_other_formulas": [{"formula": "SrCu2Zn3", "space_group": "Cmcm", "share_of_atoms": 0.5, "formation_energy_eV_per_atom": -0.209, "structure_is_from": "Alexandria"}, {"formula": "SrGa2", "space_group": "P6/mmm", "share_of_atoms": 0.3, "formation_energy_eV_per_atom": -0.602, "structure_is_from": "the Materials Project"}, {"formula": "SrCu2Zn9", "space_group": "I4_1/amd", "share_of_atoms": 0.2, "formation_energy_eV_per_atom": -0.216, "structure_is_from": "Alexandria"}], "energy_above_that_mixture_meV_per_atom": 67}, "structure": {"cell": {"a": 4.288, "b": 4.296, "c": 10.532}, "sites": [["Sr", "2a", 0, 0, 0], ["Cu", "2a", 0, 0, 0.3748], ["Zn", "2a", 0, 0, 0.6157], ["Zn", "2b", 0, 0.5, 0.2538], ["Ga", "2b", 0, 0.5, 0.756]], "relaxed_in": "r²SCAN", "before_relaxation": {"source": "a calculated one from the Alexandria database", "space_group": "Imm2", "cell": {"a": 4.329, "b": 4.346, "c": 10.71}, "sites": [["Sr", "2a", 0, 0, 0], ["Cu", "2a", 0, 0, 0.3765], ["Zn", "2a", 0, 0, 0.6136], ["Zn", "2b", 0, 0.5, 0.2544], ["Ga", "2b", 0, 0.5, 0.7561]]}}, "notes_on_the_results": {"notes": ["No lower state came from starting with parallel spins."]}, "run_times": {"relaxation_and_ground_state": ["The learned potential PET-MAD, first guess at the structure, which DFT may not use (5 atoms): 19 s on 4 vCPUs (AMD EPYC).", "r²SCAN single point, 5 runs (5 atoms): from 7 s (320 k-points, light settings) to 19 s (864 k-points) on 4 vCPUs (AMD EPYC), summing to 65 s.", "r²SCAN relaxation (5 atoms, 432 k-points, 6 steps): 25 s on 4 vCPUs (AMD EPYC).", "r²SCAN relaxation (5 atoms, 864 k-points, 4 steps): 12 s on 16 vCPUs (AMD EPYC).", "r²SCAN single point with band energies (5 atoms, 480 k-points, bands at 348 k-points): 26 s on 4 vCPUs (AMD EPYC).", "Together these used 12 vCPU-minutes."]}}